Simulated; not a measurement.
{"formula": "Cs2Sc2ZrSe6", "space_group": "C2/m", "property": "effective masses", "method": {"name": "r²SCAN+rVV10 without spin–orbit coupling or phonons, as the bare bands' conductivity masses, averaged over each edge's carriers at 300 K", "program": "The DFT code and BoltzTraP2 26.3.1", "known_error": "In our tests against HSE06 with spin–orbit coupling, r²SCAN's mean masses were 8% off for the electrons of 12 semiconductors and 13% off for the holes of nine, which were mostly too light."}, "notes": ["A carrier's mass is the harmonic mean over directions.", "The distance to the next band is the least at one k-point, among the states within 0.1 eV of the edge.", "Coordinates of k are in the reciprocal axes of the conventional cell.", "The remaining notes are on the crystal's structure and ground state.", "The gap in r²SCAN+rVV10 is typically 20 to 30% too narrow, by our tests."], "structure": {"cell": {"a": 6.764, "b": 11.722, "c": 8.757, "beta": 105.04}, "sites": [["Cs", "4g", 0, 0.1669, 0], ["Sc", "4h", 0, 0.3328, 0.5], ["Zr", "2c", 0, 0, 0.5], ["Se", "4i", 0.2737, 0, 0.3218], ["Se", "8j", 0.227, 0.1645, 0.6785]], "relaxed_in": "r²SCAN+rVV10", "starting_structure": "a calculated one from the Alexandria database"}, "values": {"electron_mass_mₑ": 0.74, "electron_masses_by_direction_mₑ": {"along b": 0.49, "at 6° from a": 0.7, "at 6° from the normal to the ab plane": 1.7}, "electron_density_of_states_mass_mₑ": 1.4, "effective_density_of_conduction_states_at_300_K_per_cm3": 4.4e+19, "conduction_bottom_at": "zone-boundary point k = (0, 1, 0)", "distance_to_the_next_conduction_band_eV": 0.3, "hole_mass_mₑ": 0.57, "hole_masses_by_direction_mₑ": {"along a": 0.37, "along b": 0.39, "normal to the ab plane": 26}, "hole_density_of_states_mass_mₑ": 1.6, "effective_density_of_valence_states_at_300_K_per_cm3": 5.1e+19, "valence_top_at": "Γ", "distance_to_the_next_valence_band_eV": 0.0}, "ground_state": {"method": "r²SCAN+rVV10", "program": "dft", "energy_above_hull_meV_per_atom": 0, "magnetic_order": "none"}, "notes_on_the_results": {"notes": ["Two bands meet at the valence top, to within 5 meV."]}, "run_times": {"this_property": ["r²SCAN+rVV10 single point with band energies, 5 runs (11 atoms, 30 k-points): from 7 s (bands at 55 k-points) to 52 s (bands at 320 k-points) on 16 vCPUs (Intel Xeon), summing to 2.4 min.", "BoltzTraP2, band interpolation and Boltzmann transport (11 atoms, 5 bands, 575 irreducible k-points): 4 s on 4 vCPUs (AMD EPYC).", "Together these used 39 vCPU-minutes."]}}